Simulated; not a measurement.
{"formula": "ThVB4", "space_group": "Cmmm", "property": "magnetic ground state among collinear orders", "method": {"name": "r²SCAN", "program": "dft", "known_error": "On metals of V to Ni other than oxides and halides in our tests, it told rightly whether a magnet has a net moment or is an antiferromagnet in 82 of 96, made strong magnets' net moments 14% too large on average, and gave moments to 13 of 22 that have no magnetic order. Its competing phases and elements may have used one too. Put on one zero, their energies agreed within 0.13 meV per atom in nine of ten, but about one magnetic run in fifty ended in another state."}, "notes": ["The moments are spins alone, and a site's is that within a sphere whose radius is about 0.4 of its atom's shortest bond.", "The values with spin–orbit coupling rest on a further run, with no atom moved and the spins started along c. All the others leave it out.", "r²SCAN can give a metal moments that are too large, or that the real one lacks, and can choose the wrong order."], "caution": "Some of these results are doubtful; see the notes after them.", "structure": {"cell": {"a": 7.465, "b": 9.601, "c": 3.693}, "sites": [["Th", "4i", 0, 0.1976, 0], ["V", "4g", 0.3363, 0, 0], ["B", "4h", 0.1331, 0, 0.5], ["B", "4j", 0, 0.411, 0.5], ["B", "8q", 0.2208, 0.3458, 0.5]], "relaxed_in": "r²SCAN", "starting_structure": "a calculated one from the Materials Project"}, "values": {"magnetic_order": "antiferromagnetic", "kind_of_order_is_decided_in_this_method": true, "net_moment_μB_per_formula_unit": 0.0, "site_moments_μB": {"V": [0.99, -0.99]}, "with_spin_orbit": {"sizes_of_spin_moments_μB": {"V": 1.0}}, "without_it_on_the_same_k_points": {"sizes_of_spin_moments_μB": {"V": 1.0}}, "list_of_orders": [{"order": "the ground state's order (spins opposed in all of the V–V pairs at 2.41 Å, none at 3.67 Å and all at 4.98 Å)", "energy_meV_per_magnetic_atom": -49}, {"order": "spins opposed in all of the V–V pairs at 2.41 Å, none at 3.67 Å and half at 4.98 Å", "energy_meV_per_magnetic_atom": -32}, {"order": "spins opposed in all of the V–V pairs at 2.41 Å, none at 3.67 Å and none at 4.98 Å", "energy_meV_per_magnetic_atom": -30}, {"order": "spins opposed in all of the V–V pairs at 2.41 Å, all at 3.67 Å and none at 4.98 Å (0.8 μB on V)", "energy_meV_per_magnetic_atom": -24}, {"order": "parallel spins (0.2 μB on V)", "energy_meV_per_magnetic_atom": 0}]}, "ground_state": {"method": "r²SCAN", "program": "dft", "energy_above_hull_meV_per_atom": 0}, "notes_on_the_results": {"notes": ["By their coarse meshes of k-points, the list's energies can be several meV off.", "Spins are opposed in all of the V–V pairs at 2.44 Å. The spins form alternating (110) layers, 1.9 to 4.0 Å apart.", "This is the lowest state found from 14 collinear starts. The list's distances and energies, per V, are from rougher runs with fewer k-points, on the structure relaxed from parallel spins. With the two compared states relaxed and with the full k-points, this state lies 58 meV per V below parallel spins. The list leaves out further states, from −23 up."]}}